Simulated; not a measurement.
{"step": "SiCl4* → SiCl3* + Cl*", "face": "Rh(100)", "about": "Part of a network of reactions for the thermal atomic layer deposition of Rh on itself. The slab was cut from the crystal at rev-vdW-DF2's lattice (a = 3.811 Å), and is 7.6 Å thick, with its lowest 60% of atoms held. In rev-vdW-DF2 its surface energy is 14% above that of the lowest face that was tried, (111). In rev-vdW-DF2's tests of this slab with Cl, CO and an adatom, a finer k-mesh than the energies' moved an energy of adsorption by up to 0.01 eV (0.6%), a wider cell (where the site was the same) by 0.007 eV (0.4%), and more held layers by 0.02 eV (1.1%), where the percentages are of those energies' mean size.", "method": "Plane-wave PAW DFT in our DFT code. rev-vdW-DF2 made the structures and vibrations, from starts that learned potentials proposed, and r²SCAN+rVV10, optB88-vdW and RPBE are single points on those structures. optB88-vdW is close kin to rev-vdW-DF2, so their agreement shows little, and RPBE has no dispersion, so it binds large fragments too weakly. A star marks what is adsorbed. Each fragment is alone in its cell on a clean face, where a film that grows is crowded and rough. Energies are electronic, with no zero-point energy unless they say so. The slab is Rh80, with its lowest 48 atoms held, in a cell of 1.16 nm² by 27.5 Å, with a dipole correction. Its k-mesh is 2×2 shifted for structures and 3×3 for energies, which are extrapolated from a Gaussian smearing of 0.2 eV. Each energy had a search for lower electronic states. rev-vdW-DF2's also tested for a magnet, and the other methods have spin only where it found one. Wavenumbers are with the slab held still, so by the reduced mass the stretch of a bond to one of its atoms is too low, by up to about half where that atom is much the lighter. Reactants and products are each at their lowest found, and apart, from runs that aren't among those timed here. For a metal complex that any cycle doses, a whole silane, H2, O2, O3 and N2O, that is only among the forms in which it lands from the gas. Free molecules and solids were relaxed in rev-vdW-DF2 too, in cells and meshes of their own, and each method has one cutoff for them and the slab. Atoms count as bonded within 1.22 times the sum of their covalent radii plus 0.1 Å, and hollows of different stacking aren't told apart.", "search": "The learned potential PET-MAD began 18 scans and 40 guesses with the bonds half made, and refined the lowest, which it also tried at 24 other places. Another learned potential climbed from 32 copies of the lowest tops. DFT tried 3 of the lowest paths, and a lower one may exist. Moves between sites and conformers are taken to be faster than the step. One calculator jumped between all these structures, which is the likely cause of any warning on its trajectory's energy.", "known_errors": ["Against 15 barriers of small molecules on Ru, Rh, Ir and NiAl, derived from measurements (three are those of functionals that match molecular beams, one of them RPBE), the mean absolute error was 0.41 eV (46% of the mean size) in rev-vdW-DF2, 0.50 (55%) in r²SCAN+rVV10, 0.35 (39%) in optB88-vdW and 0.16 (18%) in RPBE. On average rev-vdW-DF2 put the 7 from the gas 0.56 eV (77%) too low, the 5 splittings on the surface 0.29 eV (31%) too low and the 3 recombinations 0.28 eV (22%) too high. In rev-vdW-DF2, 29 differences between them of over 0.2 eV (0.87 on average) were 58% off, and 86% had the right sign. So rev-vdW-DF2 missed our pass mark (0.2 eV and 25%, with differences under 50% off and 85% right in sign). RPBE met it. Trends between faces are barely tested. No measured case had a halogen, a precursor or a large ligand, or was on Mo or a silicide.", "A random 162 steps were searched again on PET-MAD alone, about three times as hard and from another seed. In rev-vdW-DF2 its top was over 0.1 eV lower (about 14% of a typical barrier) in 24, and that much higher in 11. Only 10 of the lower ones were converged saddles that lead to the products, and those were at most 0.5 eV lower.", "As a test of the program alone, VASP made r²SCAN+rVV10 single points on the same structures for 1099 steps of smaller fragments without spin. Its barriers differed from our DFT code's by a mean 0.004 eV (0.6% of their mean size), and by at most 0.03."], "outcome": "The top is a saddle that was converged on DFT's forces, with a negative curvature along its mode. DFT relaxations from its two sides gave the structures before and after it. Those could stop at 0.05 eV/Å, so either may be a shelf and no true minimum. The saddle's mode hardly changes the reacting Si–Cl distance, so it's mainly another motion, such as a turn, a slide or an approach to the slab.", "top_above_the_reactants_eV": {"rev-vdW-DF2": 0.08, "r²SCAN+rVV10": 0.06, "optB88-vdW": 0.13, "RPBE": 0.32, "range": "0.26 eV, 176% of their mean size (0.07 eV without RPBE)"}, "top_above_the_free_molecule_eV": {"rev-vdW-DF2": -0.54, "r²SCAN+rVV10": -0.8, "optB88-vdW": -0.58, "RPBE": 0.85, "range": "1.65 eV, 238% of their mean size (0.26 eV without RPBE)", "signs": "differ, but only by RPBE's"}, "reaction_energy_eV": {"rev-vdW-DF2": -2.2, "r²SCAN+rVV10": -2.47, "optB88-vdW": -2.03, "RPBE": -1.66, "range": "0.81 eV, 39% of their mean size (0.44 eV without RPBE)", "signs": "agree"}, "rates": {"about": "By transition-state theory, at kT/h over the highest in free energy of the top and the two sides, with no tunnelling, diffusion or count of equivalent paths. Where two fragments meet, a constant is per site, and is to be multiplied by both coverages. The adsorbate's atoms vibrate harmonically on a rigid slab, with imaginary modes and those under 50 cm⁻¹ raised to that, which understates the entropy of what is loosely bound.", "°C": [200, 300, 400], "forward": {"rev-vdW-DF2_zero_point_change_to_the_top_eV": -0.02, "rev-vdW-DF2_prefactor_over_the_top_at_300_°C_per_s": "1.6e+12", "log10_rate_constant_per_s": {"rev-vdW-DF2": [11.5, 11.6, 11.7], "r²SCAN+rVV10": [11.7, 11.8, 11.9], "optB88-vdW": [10.9, 11.2, 11.3], "RPBE": [8.9, 9.5, 9.9], "range": [2.8, 2.3, 2.0], "range_without_RPBE": [0.8, 0.6, 0.6]}}, "backward": {"rev-vdW-DF2_zero_point_change_to_the_top_eV": 0.01, "rev-vdW-DF2_prefactor_over_the_top_at_300_°C_per_s": "3.6e+12", "log10_rate_constant_per_s": {"rev-vdW-DF2": [-11.9, -7.6, -4.6], "r²SCAN+rVV10": [-14.6, -9.8, -6.5], "optB88-vdW": [-10.6, -6.6, -3.8], "RPBE": [-8.7, -5.0, -2.4], "range": [5.9, 4.8, 4.1], "range_without_RPBE": [4.0, 3.2, 2.7]}}, "from_the_gas": {"about": "Of an ideal gas that is trapped at every collision, and then either leaves or takes this step, on 15 sites a nm².", "collisions_per_site_and_s_at_10_Pa": [6200.0, 5600.0, 5200.0], "log10_chance_per_collision": {"rev-vdW-DF2": [0.0, 0.0, -0.1], "r²SCAN+rVV10": [0.0, 0.0, 0.0], "optB88-vdW": [0.0, 0.0, -0.1], "RPBE": [-13.0, -11.2, -9.9], "range": [13.0, 11.2, 9.9], "range_without_RPBE": [0.0, 0.0, 0.1]}}}, "in_rev-vdW-DF2": {"apart": {"SiCl4*": "Cl to 1 Rh (×2)", "Cl*": "Cl to 4 Rh", "SiCl3*": "Cl to 1 Rh; Si to 2 Rh; Cl to 2 Rh"}, "along_the_path": {"before": {"eV_against_the_top_on_the_structures_mesh": -0.07, "parting_Si2–Cl4_Å": 2.06, "bonded": "Cl to 1 Rh (×3)"}, "top": {"eV_against_the_top_on_the_structures_mesh": 0.0, "parting_Si2–Cl4_Å": 2.08, "bonded": "Cl to 1 Rh (×3)"}, "after": {"eV_against_the_top_on_the_structures_mesh": -4.54, "parting_Si2–Cl4_Å": 3.94, "bonded": "Cl to 4 Rh (×3); Si to 4 Rh"}}, "at_the_top": {"bonds_to_the_slab_Å": {"Cl1–Rh(s)": [2.49], "Cl4–Rh(s)": [2.49], "Cl5–Rh(s)": [2.6]}, "own_bonds_Å": {"Cl1–Si2": 2.08, "Si2–Cl3": 2.05, "Si2–Cl4": 2.08, "Si2–Cl5": 2.07}, "bader_charge_e": -0.03, "bader_charges_e": {"Cl1": -0.67, "Si2": 2.71, "Cl3": -0.71, "Cl4": -0.67, "Cl5": -0.69}, "work_function_eV": {"clean": 5.37, "with_it": 4.76}, "d_band_centre_of_the_bonded_atoms_when_clean_eV": -1.7, "largest_move_of_a_slab_atom_Å": 0.11, "wavenumbers_cm-1": "87i 30 34 39 68 69 125 140 159 197 204 320 511 517 525", "structure_Å": "Cl1 0.00 0.00 2.56; Si2 -0.50 1.97 3.01; Cl3 -0.49 1.99 5.07; Cl4 -2.47 2.48 2.56; Cl5 0.91 3.38 2.47; Rh(s) 0.18 -0.07 0.07; Rh(s) -2.55 2.66 0.07; Rh(s) 0.16 2.63 0.10"}}, "notes": ["SiCl4* is taken as it lands from the gas, with no full bond from its Si to the slab. A form with one may be much lower, and may be the one in which it lands on another face.", "Past the top further bonds part, to give SiCl* + 3 Cl*, so the path doesn't end at the equation's products, and any backward rate follows only from detailed balance.", "In RPBE the reactant lies above the free molecule at this structure, so that method's rates here mean little."], "run_times": ["a search for a fragment's poses with the learned potential PET-MAD (85 atoms): 792 s on 16 vCPUs (Intel Xeon).", "a search for a step's saddles with the learned potential PET-MAD (85 atoms): 2,938 s on 16 vCPUs (Intel Xeon).", "rev-vdW-DF2 search for a saddle and its ends in our DFT code, with the learned potential PET-MAD choosing the steps, 2 runs (85 atoms): 1,920 to 3,030 s each on 16 vCPUs (Intel Xeon).", "rev-vdW-DF2 relaxation of a slab in our DFT code (80 atoms): 67 s on 16 vCPUs (Intel Xeon).", "rev-vdW-DF2 single point on a slab in our DFT code, with a search for lower electronic states, 3 runs (80 to 85 atoms): 27 to 1,424 s each on 16 vCPUs (AMD EPYC, Intel Xeon).", "r²SCAN+rVV10 single point on a slab in our DFT code, with a search for lower electronic states, 2 runs (80 to 85 atoms): 194 to 233 s each on 16 vCPUs (AMD EPYC).", "optB88-vdW single point on a slab in our DFT code, with a search for lower electronic states, 2 runs (80 to 85 atoms): 53 to 72 s each on 16 vCPUs (AMD EPYC).", "RPBE single point on a slab in our DFT code, with a search for lower electronic states, 2 runs (80 to 85 atoms): 59 to 148 s each on 16 vCPUs (AMD EPYC, Intel Xeon).", "searches for saddles and their ends with a learned potential, and not DFT (85 atoms): 14 s on one shared H100.", "rev-vdW-DF2 force constants of an adsorbate by finite differences in our DFT code (85 atoms): 809 s on 16 vCPUs (Intel Xeon)."]}